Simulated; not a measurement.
{"formula": "Y3Sc3IrSi2", "space_group": "P-62m", "property": "relaxed structure and formation energy", "method": {"name": "r²SCAN", "program": "dft", "known_error": "On alloys and other crystals with few anions or none in our tests, it missed measured formation enthalpies by 0.05 eV per atom and volumes by 1.5% on average. Its competing phases and elements may have used one too. Put on one zero, their energies agreed within 0.13 meV per atom in nine of ten, but about one magnetic run in fifty ended in another state."}, "notes": ["A learned potential took the relaxation's first steps, and DFT finished it. No distortion of lower symmetry was looked for, except any that an order of spins or orbitals brings, so the crystal may be unstable against one.", "The values with spin–orbit coupling rest on a further run, with no atom moved and the spins started along c. All the others leave it out.", "The hull is built from a list of measured and predicted phases of these elements, in the same method. Most of those were relaxed by a learned potential and then loosely by DFT, which in a few left the potential's cell as it was.", "In our tests the cohesive energies of 22 transition metals missed by 0.4 eV per atom on average, and a compound carries its elements' errors in proportion.", "The states at the Fermi level are averaged over about 0.1 eV.", "The formation energy is relative to hcp Y (ferromagnetic in r²SCAN, unlike the real metal; the moments lower that metal by about 40 meV per Y atom), hcp Sc (ferromagnetic in r²SCAN, unlike the real metal; the moments lower that metal by about 40 meV per Sc atom), fcc Ir and diamond Si.", "Our list of phases has no other structure of this formula, so none was compared."], "caution": "Some of these results are doubtful; see the notes after them.", "values": {"formation_energy_eV_per_atom": -0.777, "energy_above_hull_meV_per_atom": 0, "cohesive_energy_eV_per_atom": 5.32, "band_gap_eV": 0.0, "states_at_fermi_level_per_eV_per_atom": 0.68, "unenhanced_sommerfeld_coefficient_mJ_per_K2_per_mol_of_atoms": 1.61, "density_g_per_cm3": 5.31, "volume_Å3_per_atom": 22.6, "magnetic_order": "ferromagnetic", "kind_of_order_is_decided_in_this_method": true, "net_moment_μB_per_formula_unit": 1.36, "formation_energy_with_spin_orbit_eV_per_atom": -0.778, "band_gap_with_spin_orbit_eV": 0.0, "states_at_fermi_level_with_spin_orbit_per_eV_per_atom": 0.67, "dimensions_of_bonding": 3, "is_polar": false, "nearest_neighbours_Å": {"Sc–Ir": 2.77, "Sc–Si": 2.9, "Y–Ir": 3.08}, "neighbours": {"Y": "1 Ir at 3.08 Å, 4 Si at 3.08 Å and 6 Sc (2 at 3.34 and 4 at 3.41 Å)", "Sc": "2 Ir at 2.77 Å, 2 Si at 2.90 Å, 2 Sc at 3.13 Å and 6 Y (2 at 3.34 and 4 at 3.41 Å)", "Ir": "6 Sc at 2.77 Å and 3 Y at 3.08 Å", "Si": "3 Sc at 2.90 Å and 6 Y at 3.08 Å"}, "shortest_distances_of_other_pairs_Å": {"Y–Y": 3.91}, "lowest_mixture_of_other_formulas": [{"formula": "Y5Si3", "space_group": "P6_3/mcm", "share_of_atoms": 0.444, "formation_energy_eV_per_atom": -0.784, "structure_is_from": "the Materials Project"}, {"formula": "Sc11Ir4", "space_group": "Fm-3m", "share_of_atoms": 0.417, "formation_energy_eV_per_atom": -0.746, "structure_is_from": "the Materials Project"}, {"formula": "Y2ScSi2", "space_group": "P4/mbm", "share_of_atoms": 0.139, "formation_energy_eV_per_atom": -0.831, "structure_is_by_analogy": true}], "energy_above_that_mixture_meV_per_atom": -2}, "structure": {"cell": {"a": 7.475, "c": 4.204}, "sites": [["Y", "3f", 0.4118, 0, 0], ["Sc", "3g", 0.7584, 0, 0.5], ["Ir", "1a", 0, 0, 0], ["Si", "2d", "1/3", "2/3", 0.5]], "relaxed_in": "r²SCAN", "before_relaxation": {"source": "a guess, made by putting other elements into another crystal's structure, and relaxing or resizing it with learned potentials", "space_group": "P-62m", "cell": {"a": 7.434, "c": 4.244}, "sites": [["Y", "3f", 0.4098, 0, 0], ["Sc", "3g", 0.7561, 0, 0.5], ["Ir", "1a", 0, 0, 0], ["Si", "2d", "1/3", "2/3", 0.5]]}}, "notes_on_the_results": {"notes": ["The relaxed crystal is itself among the listed phases, one built by analogy with a form of Y₃IrAl₃Si₂.", "DFT often gives a metal weak moments that the real one lacks, so this one's may not be real."]}, "run_times": {"relaxation_and_ground_state": ["The learned potential PET-MAD, first guess at the structure, which DFT may not use (9 atoms): 13 s on 4 vCPUs (Intel Xeon).", "r²SCAN single point, 8 runs (9 atoms): from 15 s (270 k-points, light settings) to 60 s (588 k-points, spin-polarised) on 4 vCPUs (AMD EPYC), summing to 4.6 min.", "r²SCAN single point, 2 runs (18 atoms, spin-polarised, light settings): 51 s (135 k-points) and 1.7 min (180 k-points) on 16 vCPUs (AMD EPYC).", "r²SCAN relaxation (9 atoms, 225 k-points, spin-polarised, 5 steps): 24 s on 16 vCPUs (AMD EPYC).", "r²SCAN relaxation (9 atoms, 225 k-points, 5 steps): 22 s on 4 vCPUs (AMD EPYC).", "r²SCAN single point, 2 runs (18 atoms, spin-polarised, light settings): 44 s (135 k-points) and 92 s (180 k-points) on 16 vCPUs (AMD EPYC).", "r²SCAN single point with band energies (9 atoms, 588 k-points, bands at 120 k-points, spin-polarised): 35 s on 16 vCPUs (AMD EPYC).", "r²SCAN single point with density of states (9 atoms, 112 k-points, 896-point k-mesh for the density of states, spin-polarised): 15 s on 16 vCPUs (AMD EPYC).", "r²SCAN+SOC single point with density of states (9 atoms, 112 k-points, 896-point k-mesh for the density of states): 77 s on 16 vCPUs (AMD EPYC).", "Together these used 2.3 vCPU-hours."]}}